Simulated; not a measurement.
{"formula": "Ni2Ru2Ir", "space_group": "P2_1/m", "property": "optical response and colour of a metal", "method": {"name": "r²SCAN", "program": "dft", "known_error": "In our tests on 21 metals, its reflectance near 633 nm missed the measured one by 4 percentage points in the median, but by 19 to 28 in copper, TiN and AuAl₂, and in an earlier test by 38 in VN."}, "notes": ["The spectrum is that of independent particles, without local fields or spin–orbit coupling. The free electrons' damping isn't calculated, but taken as 0.1 eV. The transitions between bands are smeared by 0.1 eV, and their lifetimes, which would smooth peaks and dips, are left out.", "A reflectance is a flat surface's at normal incidence, and the colour is that of its mirror reflection in daylight. They and ε are means over polarisations. The film is free-standing and has that mean ε, and the sunlight is AM1.5G. The sphere is far smaller than the wavelength, and a value for a range is a mean over photon energy.", "The lowest plasmon is taken as the first energy at which ε₁ rises through zero with an ε₂ under 2, or under 5 if that zero is sharp."], "structure": {"cell": {"a": 4.53, "b": 4.218, "c": 6.907, "beta": 108.46}, "sites": [["Ni", "2e", 0.0644, 0.25, 0.2923], ["Ni", "2e", 0.8715, 0.25, 0.9062], ["Ru", "2e", 0.459, 0.25, 0.0998], ["Ru", "2e", 0.6731, 0.25, 0.5112], ["Ir", "2e", 0.2563, 0.25, 0.7025]], "relaxed_in": "r²SCAN", "starting_structure": "a calculated one from the Alexandria database"}, "values": {"unscreened_plasma_energy_of_free_electrons_eV": 3.57, "least_unscreened_plasma_energy_over_polarisations_eV": 2.99, "polarisation_of_plasmon_and_onset": "in the direction in which the crystal conducts best", "lowest_plasmon_eV": null, "interband_onset_eV": null, "reflectance_percent": {"450 nm": 70, "550 nm": 70, "633 nm": 71, "650 nm": 71}, "permittivity_at_633_nm": {"ε1": -14, "ε2": 44}, "interband_ε2": {"0.5 eV": 174, "0.75 eV": 111, "1 eV": 85, "1.25 eV": 68, "1.5 eV": 58, "2 eV": 43, "3 eV": 26, "5 eV": 6.9}, "plasmonic_quality_−ε1/ε2_at_633_nm": 0.31, "colour_CIELAB": {"L*": 87, "a*": 1, "b*": 0, "C*": 1}, "sunlight_absorbed_by_an_opaque_piece_percent": 27, "daylight_through_a_10_nm_film_percent": 9, "width_of_hyperbolic_range_eV": 0.0, "absorption_of_a_small_sphere_in_water_um2_per_um3": {"400 to 700 nm": 7.0, "700 to 1350 nm": 2.2}, "mean_interband_ε2_from_800_to_2500_nm": 92}, "ground_state": {"method": "r²SCAN", "program": "dft", "energy_above_hull_meV_per_atom": 93, "magnetic_order": "none"}, "notes_on_the_results": {"notes": ["The free electrons' plasma energy is 3.57 eV (3.9 along b, 3.8 at 24° from a and 3.0 at 43° from c). The plasmon is given for light polarised in the direction in which the crystal conducts best. That polarisation's ε₁ first rises through zero at 10.16 eV, but with an ε₂ of 2.3 that is too damped to count as a plasmon. With such a loss a zero counts only if its width is under a fifth of its energy, and this one's width is more than that energy. That polarisation has no plasmon up to 24 eV.", "For light polarised in the direction in which the crystal conducts best, the ε₂ of the transitions between bands is already over 1 at 0.3 eV, the lowest energy that is looked at, so no onset is given.", "At 633 nm, depending on the polarisation, the reflectance runs from 69 to 74%, a contrast of 5 points.", "The absorption of a small sphere of it in water has no strong, clear peak between 0.5 and 5 eV, but rises to 58 μm² per μm³ by 5 eV. The sphere's plasmon needs ε₁ near −3.5 and a small ε₂."]}, "run_times": {"this_property": ["r²SCAN single point with independent-particle optics (10 atoms, 490 k-points, 179 bands, k·p interpolation between the k-points): 96 s on 16 vCPUs (Intel Xeon)."]}}